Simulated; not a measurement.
{"formula": "Ni2Pd2Pt5", "space_group": "C2/m", "property": "plasma frequency and Fermi velocity", "method": {"name": "r²SCAN", "program": "The DFT code and BoltzTraP2 26.3.1", "known_error": "In our tests on 28 metals, its plasma frequencies missed the measured ones by 13% in the median and were mostly too high, most of all in the magnets Fe and FeSn, at 1.7 and 2.6 times the measured."}, "notes": ["BoltzTraP2 interpolated the bands from 10432 irreducible k-points. The sums over the Fermi surface are at 300 K, without spin–orbit coupling. The plasma frequency is Drude's, unscreened. All electrons are taken to have one mean free path λ, which isn't calculated. Correlations that make electrons heavier are left out.", "These are the figures of the magnetic order that is given, and can change much with that order.", "The remaining notes are on the crystal's structure and ground state.", "r²SCAN can give a metal moments that are too large, or that the real one lacks, and can choose the wrong order."], "structure": {"cell": {"a": 11.694, "b": 3.863, "c": 6.065, "beta": 109.13}, "sites": [["Ni", "4i", 0.3334, 0, 1.0017], ["Pd", "4i", 0.2218, 0, 0.3231], ["Pt", "2a", 0, 0, 0], ["Pt", "4i", 0.1172, 0, 0.6846], ["Pt", "4i", 0.4467, 0, 0.6733]], "relaxed_in": "r²SCAN", "starting_structure": "a calculated one from the Alexandria database"}, "values": {"plasma_frequency_eV": 5.05, "rms_fermi_velocity_1e5_m_per_s": 3.99, "resistivity_times_mean_free_path_1e-16_ohm_m2": 8.93, "lowest_plasma_frequency_eV": 4.01, "highest_plasma_frequency_eV": 5.57, "resistivity_times_mean_free_path_along_best_axis_1e-16_ohm_m2": 7.38, "resistivity_times_mean_free_path_along_worst_axis_1e-16_ohm_m2": 12.5, "spin_polarisation_of_current_percent": 7}, "ground_state": {"method": "r²SCAN", "program": "dft", "energy_above_hull_meV_per_atom": 40, "magnetic_order": "ferromagnetic"}, "notes_on_the_results": {"notes": ["The plasma frequency is 5.57 eV along b, 5.42 along a and 4.01 normal to the ab plane, with a root mean square of 5.05.", "The resistivity times λ is 7.38 × 10⁻¹⁶ Ω m² along b, 8.28 along a and 12.5 normal to the ab plane, with a harmonic mean of 8.93.", "The mean plasma frequency is 3.69 eV for the majority spin and 3.45 eV for the minority spin, which add in squares. In these sums the two spins have 0.33 and 0.56 states per eV and atom, with root-mean-square velocities of 4.80 and 3.43 × 10⁵ m/s. With one relaxation time, the current's spin polarisation is 7%, in favour of the majority spin."]}, "run_times": {"this_property": ["r²SCAN single point with band energies, 39 runs (9 atoms, 864 k-points, spin-polarised): from 22 s (bands at 475 k-points) to 2.1 min (bands at 437 k-points) on 16 vCPUs, summing to 42 min.", "BoltzTraP2, band interpolation and Boltzmann transport, 3 runs (9 atoms, 16 bands): from 9 s (164 irreducible k-points) to 20 s (1,171 irreducible k-points) on 4 vCPUs (AMD EPYC), summing to 40 s.", "BoltzTraP2, band interpolation and Boltzmann transport, 2 runs (9 atoms, 16 bands): 32 s (3,416 irreducible k-points) and 5.9 min (10,432 irreducible k-points) on 32 vCPUs (AMD EPYC).", "Together these used 15 vCPU-hours."]}}